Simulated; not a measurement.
{"formula": "CdBiSb", "space_group": "P1", "property": "plasma frequency and Fermi velocity", "method": {"name": "r²SCAN+rVV10", "program": "The DFT code and BoltzTraP2 26.3.1", "known_error": "In our tests on 28 metals, its plasma frequencies missed the measured ones by 13% in the median and were mostly too high, most of all in the magnets Fe and FeSn, at 1.7 and 2.6 times the measured."}, "notes": ["BoltzTraP2 interpolated the bands from 5474 irreducible k-points. The sums over the Fermi surface are at 300 K, without spin–orbit coupling. The plasma frequency is Drude's, unscreened. All electrons are taken to have one mean free path λ, which isn't calculated. Correlations that make electrons heavier are left out."], "structure": {"cell": {"a": 4.249, "b": 6.438, "c": 6.906, "alpha": 103.76, "beta": 108.59, "gamma": 89.9}, "sites": [["Cd", "1a", 0, 0, 0], ["Cd", "1a", 0.0115, 0.4895, 0.0094], ["Bi", "1a", 0.3583, 0.1824, 0.6916], ["Bi", "1a", 0.3751, 0.6608, 0.6981], ["Sb", "1a", 0.6608, 0.0503, 0.3289], ["Sb", "1a", 0.6674, 0.6073, 0.3342]], "relaxed_in": "r²SCAN+rVV10", "starting_structure": "a calculated one from the Alexandria database"}, "values": {"plasma_frequency_eV": 5.61, "rms_fermi_velocity_1e5_m_per_s": 9.73, "resistivity_times_mean_free_path_1e-16_ohm_m2": 16.6, "lowest_plasma_frequency_eV": 3.89, "highest_plasma_frequency_eV": 6.65, "resistivity_times_mean_free_path_along_best_axis_1e-16_ohm_m2": 12.4, "resistivity_times_mean_free_path_along_worst_axis_1e-16_ohm_m2": 27.9}, "ground_state": {"method": "r²SCAN+rVV10", "program": "dft", "energy_above_hull_meV_per_atom": 116, "magnetic_order": "none"}, "notes_on_the_results": {"notes": ["The plasma frequency is 6.65 eV at 11° from the normal to the bc plane, 5.93 at 19° from c and 3.89 at 4° from b, with a root mean square of 5.61. On their own k-mesh, these sums have 0.37 states per eV and atom at the Fermi level.", "The resistivity times λ is 12.4 × 10⁻¹⁶ Ω m² at 8° from the normal to the bc plane, 15.6 at 20° from c and 27.9 at 6° from b, with a harmonic mean of 16.6."]}, "run_times": {"this_property": ["r²SCAN+rVV10 single point with band energies, 8 runs (6 atoms, 288 k-points): from 19 s (bands at 320 k-points) to 3.0 min (bands at 2,737 k-points) on 16 vCPUs, summing to 8.1 min.", "BoltzTraP2, band interpolation and Boltzmann transport, 3 runs (6 atoms): from 9 s (4 bands, 218 irreducible k-points) to 21 s (5 bands, 1,732 irreducible k-points) on 4 vCPUs (AMD EPYC), summing to 42 s.", "BoltzTraP2, band interpolation and Boltzmann transport (6 atoms, 5 bands, 5,474 irreducible k-points): 92 s on 32 vCPUs (Intel Xeon).", "Together these used 3.0 vCPU-hours."]}}